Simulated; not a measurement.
{"formula": "CaY3Zn4", "space_group": "P4/mmm", "property": "relaxed structure and formation energy", "method": {"name": "r²SCAN", "program": "dft", "known_error": "On alloys and other crystals with few anions or none in our tests, it missed measured formation enthalpies by 0.05 eV per atom and volumes by 1.5% on average. Its competing phases and elements may have used any of our builds. Put on one zero, their energies agreed within 0.13 meV per atom in nine of ten, but about one magnetic run in fifty ended in another state."}, "notes": ["A learned potential took the relaxation's first steps, and DFT finished it. No distortion of lower symmetry was looked for, except any that an order of spins or orbitals brings, so the crystal may be unstable against one.", "The hull is built from a list of measured and predicted phases of these elements, in the same method. Most of those were relaxed by a learned potential and then loosely by DFT, which in a few left the potential's cell as it was.", "In our tests the cohesive energies of 22 transition metals missed by 0.4 eV per atom on average, and a compound carries its elements' errors in proportion.", "The states at the Fermi level are averaged over about 0.1 eV.", "A label such as Y1 counts that element's sites, in the structure's order.", "The formation energy is relative to fcc Ca, hcp Y (ferromagnetic in r²SCAN, unlike the real metal; the moments lower that metal by about 40 meV per Y atom) and hcp Zn.", "Our list of phases has no other structure of this formula, so none was compared."], "values": {"formation_energy_eV_per_atom": -0.353, "energy_above_hull_meV_per_atom": 10, "cohesive_energy_eV_per_atom": 2.89, "band_gap_eV": 0.0, "states_at_fermi_level_per_eV_per_atom": 0.58, "unenhanced_sommerfeld_coefficient_mJ_per_K2_per_mol_of_atoms": 1.36, "density_g_per_cm3": 5.14, "volume_Å3_per_atom": 22.93, "magnetic_order": "none", "dimensions_of_bonding": 3, "is_polar": false, "nearest_neighbours_Å": {"Y–Zn": 3.07, "Ca–Zn": 3.13}, "neighbours": {"Ca": "8 Zn at 3.13 Å and 6 Y at 3.58 Å", "Y1": "8 Zn at 3.07 Å, 4 Y at 3.58 Å and 2 Ca at 3.58 Å", "Y2": "8 Zn at 3.13 Å, 4 Ca at 3.58 Å and 2 Y at 3.58 Å", "Y3": "8 Zn at 3.07 Å and 6 Y at 3.58 Å", "Zn": "6 Y (4 at 3.07 and 2 at 3.13 Å) and 2 Ca at 3.13 Å"}, "shortest_distances_of_other_pairs_Å": {"Zn–Zn": 3.48}, "lowest_mixture_of_other_formulas": [{"formula": "YZn", "space_group": "Pm-3m", "share_of_atoms": 0.5, "formation_energy_eV_per_atom": -0.385, "structure_is_from": "the Materials Project"}, {"formula": "YZn2", "space_group": "Imma", "share_of_atoms": 0.375, "formation_energy_eV_per_atom": -0.453, "structure_is_by_analogy": true}, {"formula": "Ca", "share_of_atoms": 0.125}], "energy_above_that_mixture_meV_per_atom": 10}, "structure": {"cell": {"a": 5.061, "c": 7.163}, "sites": [["Ca", "1a", 0, 0, 0], ["Y", "1b", 0, 0, 0.5], ["Y", "1c", 0.5, 0.5, 0], ["Y", "1d", 0.5, 0.5, 0.5], ["Zn", "4i", 0, 0.5, 0.2571]], "relaxed_in": "r²SCAN", "before_relaxation": {"source": "a calculated one from the Alexandria database", "space_group": "P4/mmm", "cell": {"a": 5.081, "c": 7.216}, "sites": [["Ca", "1a", 0, 0, 0], ["Y", "1b", 0, 0, 0.5], ["Y", "1c", 0.5, 0.5, 0], ["Y", "1d", 0.5, 0.5, 0.5], ["Zn", "4i", 0, 0.5, 0.2563]]}}, "notes_on_the_results": {"notes": ["The relaxed crystal is itself among the listed phases, one from Alexandria.", "No lower state came from starting with parallel or opposed spins."]}, "run_times": {"relaxation_and_ground_state": ["The learned potential PET-MAD, first guess at the structure, which DFT may not use (8 atoms): 12 s on 4 vCPUs (Intel Xeon).", "r²SCAN single point, 12 runs: from 5 s (8 atoms, 245 k-points, light settings) to 36 s (16 atoms, 100 k-points, spin-polarised, light settings) on 4 vCPUs (AMD EPYC), summing to 2.7 min.", "r²SCAN single point, 2 runs (16 atoms, spin-polarised, light settings): 12 s (5×5×5 k-mesh) and 13 s (96 k-points) on 16 vCPUs (AMD EPYC).", "r²SCAN relaxation (8 atoms, 216 k-points, 4 steps): 19 s on 4 vCPUs (AMD EPYC).", "r²SCAN single point with band energies (8 atoms, 256 k-points, bands at 138 k-points): 8 s on 16 vCPUs (AMD EPYC).", "Together these used 22 vCPU-minutes."]}}